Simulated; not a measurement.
{"formula": "Ca3Np2PuN6", "space_group": "C2/m", "property": "orbital make-up of the electronic states", "method": {"name": "r²SCAN, with Löwdin's projections of the states", "program": "our DFT code", "known_error": "In our tests on 61 crystals, our DFT code and VASP agreed within 0.05 eV on a centre and 1 point on a share nine times in ten, but another choice of orbitals often changes a share by 10 to 60% of itself, and typically moves a centre by 0.1 eV, or by 0.3 for an early metal's d and 0.7 for a metal's p."}, "notes": ["Our DFT code projects the states on free atoms' orbitals, made orthogonal by Löwdin's method, and our own script averages over energy, so counts and shares are approximate.", "A shell's centre is the mean energy of the middle 80% of its filled states, over all its element's atoms, and its marks are the means around their 10% and 90% points. Its count includes its share of the bonds, so a formally empty shell has one too.", "What a shell has below the lowest energy that is counted, as in the 2s bands of N, O and F, is left out, so its count can be short.", "Energies are from the Fermi level, and states are counted down to −12 eV. A shell may have gaps between its marks, so its centre is a mean and needn't be a level. Weight in a distant band can pull a mark far out, and the centre too.", "In reality the 5f states of Np and Pu are much changed by spin–orbit coupling and by correlation, which are left out, so their figures are only a rough guide.", "Densities of states are of both spins, and are converged to about 5%, except beside narrow peaks and in dips. Those at the Fermi level are averaged over about 0.1 eV, so beside a steep edge they take in its tail.", "The rest of the states lies in shells that aren't named, such as most elements' outer s, or in no orbital, as between the atoms. Most metals' empty p shells aren't projected on, so their neighbours' counts and shares take in part of that weight.", "The empty d shell of Ca is projected on for the shares, and not for the counts.", "The d shells of Ca, Np and Pu are wide enough to take in part of the neighbours' states, so their weight in the filled states and at the Fermi level can be too high.", "The remaining notes are on the crystal's structure and ground state.", "A partly filled 5f shell has several states in r²SCAN, and a calculation can end in one that is up to 0.1 eV per atom above the lowest, with another gap and another ranking of the magnetic orders. In our tests, r²SCAN's volumes for metals with moments on uranium, plutonium or americium ran from 6% too small to 15% too large.", "The ground state's moments on neptunium and plutonium are the spins alone, without the orbital moments that spin–orbit coupling brings. The real moments on neptunium and plutonium, and their order, may be quite different, and in many such metals they vanish.", "DFT can miss strong correlation in the 5f bands of neptunium and plutonium, so the real states at the Fermi level may be quite different.", "r²SCAN can give a metal moments that are too large, or that the real one lacks, and can choose the wrong order."], "values": {"filled_shells": {"Np 6d": {"electrons_per_atom": 1.8, "centre_eV": -3.4, "lower_mark_eV": -4.6, "upper_mark_eV": -1.7}, "Np 5f": {"electrons_per_atom": 3.8, "centre_eV": -1.19, "lower_mark_eV": -3.1, "upper_mark_eV": -0.3}, "Pu 6d": {"electrons_per_atom": 1.7, "centre_eV": -3.28, "lower_mark_eV": -4.5, "upper_mark_eV": -1.6}, "Pu 5f": {"electrons_per_atom": 5.0, "centre_eV": -1.5, "lower_mark_eV": -3.0, "upper_mark_eV": -0.5}, "N 2p": {"electrons_per_atom": 4.1, "centre_eV": -2.96, "lower_mark_eV": -4.2, "upper_mark_eV": -1.9}}, "states_at_the_fermi_level_per_eV_per_atom": 0.31, "mean_states_per_eV_per_atom_in_ranges_from_the_fermi_level": {"−1.5 to 0 eV": 0.55, "−0.3 to 0 eV": 0.36, "0 to 0.3 eV": 0.33, "0 to 1.5 eV": 0.64}, "shares_at_the_fermi_level_percent": {"Np 5f": 49, "Pu 5f": 22, "Ca 3d": 9, "N 2p": 7, "Np 6d": 7, "Pu 6d": 4, "the rest": 2}, "states_at_the_fermi_level_per_eV_per_atom_of_its_element": {"Ca 3d": 0.11, "Np 6d": 0.12, "Np 5f": 0.92, "Pu 6d": 0.16, "Pu 5f": 0.8, "N 2p": 0.043}}, "structure": {"cell": {"a": 15.216, "b": 3.498, "c": 7.006, "beta": 103.14}, "sites": [["Ca", "2a", 0, 0, 0], ["Ca", "4i", 0.3335, 0, 0.6665], ["Np", "4i", 0.3336, 0, 0.1668], ["Pu", "2c", 0, 0, 0.5], ["N", "4i", 0.1613, 0, 0.6034], ["N", "4i", 0.1743, 0, 0.0663], ["N", "4i", 0.4904, 0, 0.2605]], "relaxed_in": "r²SCAN", "starting_structure": "a calculated one from the Alexandria database"}, "ground_state": {"method": "r²SCAN", "program": "our DFT code", "energy_above_hull_meV_per_atom": 0, "magnetic_order": "ferromagnetic"}, "notes_on_the_results": {"notes": ["Within 1.5 eV of the Fermi level the density of states, per eV and atom and averaged over about 0.1 eV, is highest (1.31) at +1.20 eV. Within 1.5 eV of the Fermi level it is lowest (0.20) at the lower end of that range.", "The remaining notes are on the crystal's structure and ground state.", "Spin–orbit coupling takes the ground state's density of states at the Fermi level from 0.31 to 0.42 per eV per atom."]}, "run_times": {"this_property": ["Our DFT code, r²SCAN single point with density of states, 2 runs (12 atoms, 500 k-points, 3,610-point k-mesh for the density of states, spin-polarised): 1.9 to 2.3 min each on 16 vCPUs (AMD EPYC).", "Of these, the runs added for the analysis of the shells (methods run: r²SCAN) used 36 vCPU-minutes.", "Of these, the runs added for the analysis of the Fermi level (methods run: r²SCAN) used 31 vCPU-minutes.", "A calculation may also rest on runs that weren't added for it."]}}